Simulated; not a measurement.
{"series": "A surface atom desorbs with its end groups (the surface: Ge(110), with one H on each top Ge atom; the site: 1; the atom's end groups: X₂; the atom's bonds to the solid: 2; the earlier steps: 1 × HX; what leaves with it: X₂)", "what_changes": "the halogen X", "about": "These values are gathered from the members' own records, and the series may have further members that aren't given here. A pair of members is compared in the methods that have both. The methods disagree on it if two put it in opposite orders, each by more than any stated margin, and it's otherwise too close to tell if one is within that margin. Signs are counted likewise. A percentage is null where the mean size is within the margin. Agreement between methods doesn't show that they're right.", "quantities": [{"quantity": "the barrier from the lowest earlier minimum on the surface to the saddle, in eV", "methods_and_checks": ["Plane-wave PAW DFT on slabs in VASP 6.6.1, with no zero-point terms. A learned potential proposed the structures, r²SCAN+rVV10 converged them, and any other method is a single point on those. Against seven measured activation energies of eliminations from silanes, halodisilanes and germanes in the gas, r²SCAN+rVV10 with zero-point terms was off by 0.18 eV on average (8%), and missed our mark on the changes between like reactions (0.28 eV off, or about 100% of their mean size). On those molecules ωB97M-V (7%) and CCSD(T) (5%) met our marks. Taking SiF₂, SiCl₂, GeCl₂ or GeBr₂ out of a whole dimer on a perfect (100) terrace needed about twice the energy that their measured desorption temperatures imply (2.1 eV or 93% more, for an assumed prefactor of 10¹⁴ per second), which missed our mark, so a real face probably loses them by another route. These checks, and any counts of repeated searches, are from calculations in our DFT code, another code. The quickest 26 of 28 steps that were searched afresh in both codes had the same sort of outcome, though in one a search found only a part of the path. Their r²SCAN+rVV10 barriers and other energies differed by a mean 0.018 eV (under 2%), and by at most 0.05 eV but for two reaction energies (0.13 and 0.28 eV), whose searches probably found different products. The other 2 weren't compared. RPBE has no dispersion term, so can put a state that dispersion binds, as it does a large adsorbed molecule, far too high. The methods' agreement is therefore also counted without it. A value “on a cluster” is a hybrid's on the slab, corrected to the named method on a cluster that is cut from it, and so isn't independent of that hybrid's."], "members": [{"member": "F", "note": "Earlier steps pressed their atoms into a tight place, and the value includes the relief of any strain there.", "r²SCAN+rVV10": 1.61, "HSE06-D3(BJ)": 1.66, "rev-vdW-DF2": 1.21, "RPBE": 1.14, "ωB97M-V on a cluster": 1.74}, {"member": "Cl", "note": "Earlier steps pressed their atoms into a tight place, and the value includes the relief of any strain there.", "r²SCAN+rVV10": 1.15, "HSE06-D3(BJ)": 1.23, "rev-vdW-DF2": 0.7, "RPBE": 0.51, "ωB97M-V on a cluster": 1.28}, {"member": "Br", "note": "Earlier steps pressed their atoms into a tight place, and the value includes the relief of any strain there.", "r²SCAN+rVV10": 0.97, "HSE06-D3(BJ)": 1.15, "rev-vdW-DF2": 0.53, "RPBE": 0.24, "ωB97M-V on a cluster": 1.2}, {"member": "I", "note": "Earlier steps pressed their atoms into a tight place, and the value includes the relief of any strain there.", "r²SCAN+rVV10": 0.79, "HSE06-D3(BJ)": 1.0, "rev-vdW-DF2": 0.55, "RPBE": 0.15}], "agreement": {"margin": 0.03, "all methods but RPBE and ωB97M-V on a cluster": {"on_each_member's_sign": {"agree": 4, "disagree": 0}, "on_each_pair's_order": {"agree": 5, "disagree": 0, "too_close_to_tell": 1}}, "all methods": {"on_each_member's_sign": {"agree": 4, "disagree": 0}, "on_each_pair's_order": {"agree": 5, "disagree": 0, "too_close_to_tell": 1}}, "HSE06-D3(BJ) against r²SCAN+rVV10": {"on_each_member's_sign": {"agree": 4, "disagree": 0}, "on_each_pair's_order": {"agree": 6, "disagree": 0}, "mean_difference": 0.13, "mean_absolute_difference_as_percent_of_the_mean_size": 11.5, "mean_absolute_difference_in_changes_between_members_as_percent_of_their_mean_size": 22.0}, "rev-vdW-DF2 against r²SCAN+rVV10": {"on_each_member's_sign": {"agree": 4, "disagree": 0}, "on_each_pair's_order": {"agree": 5, "disagree": 0, "too_close_to_tell": 1}, "mean_difference": -0.383, "mean_absolute_difference_as_percent_of_the_mean_size": 33.8, "mean_absolute_difference_in_changes_between_members_as_percent_of_their_mean_size": 25.4}, "RPBE against r²SCAN+rVV10": {"on_each_member's_sign": {"agree": 4, "disagree": 0}, "on_each_pair's_order": {"agree": 6, "disagree": 0}, "mean_difference": -0.62, "mean_absolute_difference_as_percent_of_the_mean_size": 54.9, "mean_absolute_difference_in_changes_between_members_as_percent_of_their_mean_size": 29.5}, "ωB97M-V on a cluster against r²SCAN+rVV10": {"on_each_member's_sign": {"agree": 3, "disagree": 0}, "on_each_pair's_order": {"agree": 3, "disagree": 0}, "mean_difference": 0.163, "mean_absolute_difference_as_percent_of_the_mean_size": 13.1, "mean_absolute_difference_in_changes_between_members_as_percent_of_their_mean_size": 15.6}}}, {"quantity": "the largest rise on the whole way from the reactants to the products, any desorption included, in eV", "methods_and_checks": ["Plane-wave PAW DFT on slabs in VASP 6.6.1, with no zero-point terms. A learned potential proposed the structures, r²SCAN+rVV10 converged them, and any other method is a single point on those. Against seven measured activation energies of eliminations from silanes, halodisilanes and germanes in the gas, r²SCAN+rVV10 with zero-point terms was off by 0.18 eV on average (8%), and missed our mark on the changes between like reactions (0.28 eV off, or about 100% of their mean size). On those molecules ωB97M-V (7%) and CCSD(T) (5%) met our marks. Taking SiF₂, SiCl₂, GeCl₂ or GeBr₂ out of a whole dimer on a perfect (100) terrace needed about twice the energy that their measured desorption temperatures imply (2.1 eV or 93% more, for an assumed prefactor of 10¹⁴ per second), which missed our mark, so a real face probably loses them by another route. These checks, and any counts of repeated searches, are from calculations in our DFT code, another code. The quickest 26 of 28 steps that were searched afresh in both codes had the same sort of outcome, though in one a search found only a part of the path. Their r²SCAN+rVV10 barriers and other energies differed by a mean 0.018 eV (under 2%), and by at most 0.05 eV but for two reaction energies (0.13 and 0.28 eV), whose searches probably found different products. The other 2 weren't compared. RPBE has no dispersion term, so can put a state that dispersion binds, as it does a large adsorbed molecule, far too high. The methods' agreement is therefore also counted without it. A value “on a cluster” is a hybrid's on the slab, corrected to the named method on a cluster that is cut from it, and so isn't independent of that hybrid's."], "members": [{"member": "F", "note": "Earlier steps pressed their atoms into a tight place, and the value includes the relief of any strain there.", "r²SCAN+rVV10": 1.61, "HSE06-D3(BJ)": 1.66, "rev-vdW-DF2": 1.21, "RPBE": 1.14, "ωB97M-V on a cluster": 1.74}, {"member": "Cl", "note": "Earlier steps pressed their atoms into a tight place, and the value includes the relief of any strain there.", "r²SCAN+rVV10": 1.15, "HSE06-D3(BJ)": 1.23, "rev-vdW-DF2": 0.7, "RPBE": 0.51, "ωB97M-V on a cluster": 1.28}, {"member": "Br", "note": "Earlier steps pressed their atoms into a tight place, and the value includes the relief of any strain there.", "r²SCAN+rVV10": 0.97, "HSE06-D3(BJ)": 1.15, "rev-vdW-DF2": 0.63, "RPBE": 0.24, "ωB97M-V on a cluster": 1.2}, {"member": "I", "note": "Earlier steps pressed their atoms into a tight place, and the value includes the relief of any strain there.", "r²SCAN+rVV10": 0.79, "HSE06-D3(BJ)": 1.0, "rev-vdW-DF2": 0.66, "RPBE": 0.15}], "agreement": {"margin": 0.03, "all methods but RPBE and ωB97M-V on a cluster": {"on_each_member's_sign": {"agree": 4, "disagree": 0}, "on_each_pair's_order": {"agree": 5, "disagree": 0, "too_close_to_tell": 1}}, "all methods": {"on_each_member's_sign": {"agree": 4, "disagree": 0}, "on_each_pair's_order": {"agree": 5, "disagree": 0, "too_close_to_tell": 1}}, "HSE06-D3(BJ) against r²SCAN+rVV10": {"on_each_member's_sign": {"agree": 4, "disagree": 0}, "on_each_pair's_order": {"agree": 6, "disagree": 0}, "mean_difference": 0.13, "mean_absolute_difference_as_percent_of_the_mean_size": 11.5, "mean_absolute_difference_in_changes_between_members_as_percent_of_their_mean_size": 22.0}, "rev-vdW-DF2 against r²SCAN+rVV10": {"on_each_member's_sign": {"agree": 4, "disagree": 0}, "on_each_pair's_order": {"agree": 5, "disagree": 0, "too_close_to_tell": 1}, "mean_difference": -0.33, "mean_absolute_difference_as_percent_of_the_mean_size": 29.2, "mean_absolute_difference_in_changes_between_members_as_percent_of_their_mean_size": 38.6}, "RPBE against r²SCAN+rVV10": {"on_each_member's_sign": {"agree": 4, "disagree": 0}, "on_each_pair's_order": {"agree": 6, "disagree": 0}, "mean_difference": -0.62, "mean_absolute_difference_as_percent_of_the_mean_size": 54.9, "mean_absolute_difference_in_changes_between_members_as_percent_of_their_mean_size": 29.5}, "ωB97M-V on a cluster against r²SCAN+rVV10": {"on_each_member's_sign": {"agree": 3, "disagree": 0}, "on_each_pair's_order": {"agree": 3, "disagree": 0}, "mean_difference": 0.163, "mean_absolute_difference_as_percent_of_the_mean_size": 13.1, "mean_absolute_difference_in_changes_between_members_as_percent_of_their_mean_size": 15.6}}}, {"quantity": "the reaction energy, in eV", "methods_and_checks": ["Plane-wave PAW DFT on slabs in VASP 6.6.1, with no zero-point terms. A learned potential proposed the structures, r²SCAN+rVV10 converged them, and any other method is a single point on those. Against seven measured activation energies of eliminations from silanes, halodisilanes and germanes in the gas, r²SCAN+rVV10 with zero-point terms was off by 0.18 eV on average (8%), and missed our mark on the changes between like reactions (0.28 eV off, or about 100% of their mean size). On those molecules ωB97M-V (7%) and CCSD(T) (5%) met our marks. Taking SiF₂, SiCl₂, GeCl₂ or GeBr₂ out of a whole dimer on a perfect (100) terrace needed about twice the energy that their measured desorption temperatures imply (2.1 eV or 93% more, for an assumed prefactor of 10¹⁴ per second), which missed our mark, so a real face probably loses them by another route. These checks, and any counts of repeated searches, are from calculations in our DFT code, another code. The quickest 26 of 28 steps that were searched afresh in both codes had the same sort of outcome, though in one a search found only a part of the path. Their r²SCAN+rVV10 barriers and other energies differed by a mean 0.018 eV (under 2%), and by at most 0.05 eV but for two reaction energies (0.13 and 0.28 eV), whose searches probably found different products. The other 2 weren't compared. RPBE has no dispersion term, so can put a state that dispersion binds, as it does a large adsorbed molecule, far too high. The methods' agreement is therefore also counted without it. A value “on a cluster” is a hybrid's on the slab, corrected to the named method on a cluster that is cut from it, and so isn't independent of that hybrid's."], "members": [{"member": "F", "note": "Earlier steps pressed their atoms into a tight place, and the value includes the relief of any strain there.", "r²SCAN+rVV10": 1.32, "HSE06-D3(BJ)": 1.36, "rev-vdW-DF2": 0.74, "RPBE": -0.11, "ωB97M-V on a cluster": 1.17}, {"member": "Cl", "note": "Earlier steps pressed their atoms into a tight place, and the value includes the relief of any strain there.", "r²SCAN+rVV10": 0.87, "HSE06-D3(BJ)": 1.14, "rev-vdW-DF2": 0.41, "RPBE": -0.77, "ωB97M-V on a cluster": 0.91}, {"member": "Br", "note": "Earlier steps pressed their atoms into a tight place, and the value includes the relief of any strain there.", "r²SCAN+rVV10": 0.72, "HSE06-D3(BJ)": 1.06, "rev-vdW-DF2": 0.33, "RPBE": -0.9, "ωB97M-V on a cluster": 0.77}, {"member": "I", "note": "Earlier steps pressed their atoms into a tight place, and the value includes the relief of any strain there.", "r²SCAN+rVV10": 0.55, "HSE06-D3(BJ)": 1.0, "rev-vdW-DF2": 0.26, "RPBE": -1.03, "ωB97M-V on a cluster": 0.72}], "agreement": {"margin": 0.03, "all methods but RPBE and ωB97M-V on a cluster": {"on_each_member's_sign": {"agree": 4, "disagree": 0}, "on_each_pair's_order": {"agree": 6, "disagree": 0}}, "all methods": {"on_each_member's_sign": {"agree": 0, "disagree": 4}, "on_each_pair's_order": {"agree": 6, "disagree": 0}}, "HSE06-D3(BJ) against r²SCAN+rVV10": {"on_each_member's_sign": {"agree": 4, "disagree": 0}, "on_each_pair's_order": {"agree": 6, "disagree": 0}, "mean_difference": 0.275, "mean_absolute_difference_as_percent_of_the_mean_size": 31.8, "mean_absolute_difference_in_changes_between_members_as_percent_of_their_mean_size": 52.8}, "rev-vdW-DF2 against r²SCAN+rVV10": {"on_each_member's_sign": {"agree": 4, "disagree": 0}, "on_each_pair's_order": {"agree": 6, "disagree": 0}, "mean_difference": -0.43, "mean_absolute_difference_as_percent_of_the_mean_size": 49.7, "mean_absolute_difference_in_changes_between_members_as_percent_of_their_mean_size": 38.2}, "RPBE against r²SCAN+rVV10": {"on_each_member's_sign": {"agree": 0, "disagree": 4}, "on_each_pair's_order": {"agree": 6, "disagree": 0}, "mean_difference": -1.57, "mean_absolute_difference_as_percent_of_the_mean_size": 181.2, "mean_absolute_difference_in_changes_between_members_as_percent_of_their_mean_size": 27.2}, "ωB97M-V on a cluster against r²SCAN+rVV10": {"on_each_member's_sign": {"agree": 4, "disagree": 0}, "on_each_pair's_order": {"agree": 6, "disagree": 0}, "mean_difference": 0.0275, "mean_absolute_difference_as_percent_of_the_mean_size": 11.8, "mean_absolute_difference_in_changes_between_members_as_percent_of_their_mean_size": 39.4}}}]}